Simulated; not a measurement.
{"molecule": "Mn2(CO)10", "what": "How dimanganese decacarbonyl ionises, takes up an electron and breaks into ions, in the gas", "formula": "C10Mn2O10", "ligands": {"CO": "carbonyl"}, "about": "Each species is calculated as one molecule in vacuum, in its lowest form found. Molecules are chosen to fill series, and some have never been made.", "method": {"program": "PySCF 2.15.1, with density fitting. Our own code converges most of its orbitals, by direct minimisation, moves the atoms, and does some of its sums in a faster order.", "structures": "Relaxed in ωB97X-D3(BJ) and def2-TZVP (def2-SVP on C and H past 12 atoms), with core potentials beyond Kr, and with diffuse s and p functions for an anion. Differences of its forces gave the harmonic vibrations. Hirshfeld's charges and spins rest on spherical, spin-restricted Hartree–Fock atoms in their ground configurations, with fractional fillings.", "search": "A neutral's shapes, conformers and spins were searched with the learned potential OrbMol-v2, and then with DFT. Each ion was relaxed in its likely spins, first in def2-SVP, from the neutral's structure, from forms that the potential proposed and, with up to 8 atoms, from stretched and bent ones. It's the lowest form that any start reached, even if its bonds changed. Other isomers weren't searched for, and may lie lower.", "energies": "Differences of single points on those structures, with all electrons and scalar relativity (X2C), in x2c-TZVPPall with diffuse s, p and d functions (on H, x2c-TZVPall with a diffuse s). Each electronic state is the lowest found in ωB97X-D3(BJ), and the other methods start from it. Open shells are unrestricted, and so is a singlet where that was found to lower it. The main method is ωB97M-V, whose VV10 term is added after convergence, and B2GP-PLYP is a double hybrid. Each species has the spin that is lowest in ωB97M-V, unless all three other functionals put another lower. PBE0, and r²SCAN more so, tend to spread a hole or an extra electron too widely, which makes such ions too stable. An anion counts only if it holds its electron, in ωB97M-V and at its own structure, since the energy of one that doesn't depends on the basis.", "shared_terms": "Every method's value includes the same spin–orbit shift, from two-component X2C with Boettger's screening, in a split-valence basis, with 30% exact and 70% non-collinear Slater exchange, whose spin part is scaled where a transition metal's spin would otherwise change. In tests that scaling itself lowered a state by up to 0.14 eV (2% of an ionisation energy), and which states had it isn't recorded. The shift can also miss much of a degenerate level's lowering, which matters most in small radicals of heavy metals. Adiabatic values and thresholds are for 0 K, with the same unscaled zero-point energies. Vertical ones have none. An affinity is positive where the anion lies below the neutral.", "neutrals_whose_search_was_refined_in_PBE0-D3(BJ)_in_dft": ["Mn2(CO)10", "Mn(CO)5"]}, "checks_against_measurements": ["On 24 measured vertical ionisation energies of transition metals' compounds (d⁰ and d¹⁰ halides and oxides, metallocenes and two carbonyls), ωB97M-V is off by a mean of 0.22 eV (2.3%), which passes the limit of 5% that was set beforehand, as do its trends. It had no case like this one, so this counts as unchecked.", "On 23 measured adiabatic ionisation energies of transition metals' compounds (small oxides, carbonyls, Cp compounds and three monofluorides), ωB97M-V is off by a mean of 0.22 eV (2.9%), which passes the limit of 5% that was set beforehand, as do its trends. Its mean signed error is -1.8%, and its largest is 0.68 eV. Its differences between related molecules are 16% off, and 37 of the 38 that are clearly not zero have the right sign. The other methods' mean errors are PBE0-D3(BJ) 2.4% on 23, r²SCAN-D4 2.7% on 23, B2GP-PLYP-D3(BJ) 7.1% on 23, CCSD(T) 1.7% on 14.", "On 36 measured adiabatic electron affinities of transition metals' compounds (mostly oxides and carbonyls, with only two halides), ωB97M-V is off by a mean of 0.20 eV (9.8%), which passes the limit of 12% that was set beforehand, as do its trends. It had no case like this one, so this counts as unchecked.", "On 14 measured vertical detachment energies (two thirds of them of metal halides' closed-shell anions), ωB97M-V is off by a mean of 0.13 eV (2.7%), but that is too few to judge. It gave no value for 1 more. Its mean signed error is -2.0%, and its largest is 0.22 eV. Its differences between related molecules are 17% off, and 5 of the 5 that are clearly not zero have the right sign. The other methods' mean errors are PBE0-D3(BJ) 11.1% on 14, r²SCAN-D4 15.0% on 14, B2GP-PLYP-D3(BJ) 5.4% on 14, CCSD(T) 1.2% on 14.", "On 16 measured thresholds of dissociative ionisation (of halomethanes, three hydrides and three carbonyls), ωB97M-V is off by a mean of 0.25 eV (2.1%), which passes the limit of 3% that was set beforehand, as do its trends. Its mean signed error is -2.1%, and its largest is 0.86 eV. Its differences between related molecules are 8% off, and 20 of the 21 that are clearly not zero have the right sign. The other methods' mean errors are PBE0-D3(BJ) 0.8% on 16, r²SCAN-D4 2.1% on 16, B2GP-PLYP-D3(BJ) 4.0% on 16, CCSD(T) 1.0% on 14.", "Vertical affinities and the other thresholds have no check of their own."], "check_of_the_search": "120 of these molecules, of up to 25 atoms, were drawn at random and calculated again from other starts, with twice the search. Of 63 main-group ones, 59 kept their ionisation energies and adiabatic affinity within 0.05 eV (about 0.5% of an ionisation energy), and in 1 a value changed by over 0.2 eV or only one search found the ion. Of 57 with a transition metal, 54 kept their ionisation energies and adiabatic affinity within 0.05 eV (about 0.5% of an ionisation energy), and in none a value changed by over 0.2 eV or only one search found the ion.", "check_in_a_second_code": "Psi4 1.11 repeated ωB97M-V's single points for 56 small molecules drawn at random, from its own first guess and with no search for the electronic state. Of 99 adiabatic ionisation energies and affinities, 88 agree within 0.02 eV (about 0.2% of an ionisation energy, or 1% of an affinity), and 9 differ by over 0.1 eV. In 8 of those Psi4's total energies are the higher, as they would be if it stopped in a higher state. The median difference is 0.3 meV. ", "doubts": ["Some of these results are doubtful; see the notes after them."], "ionisation": {"vertical_ionisation_energy": {"eV": {"ωB97M-V": 7.95, "PBE0-D3(BJ)": 8.22, "r²SCAN-D4": 8.45, "B2GP-PLYP-D3(BJ)": 9.2}, "agreement": "They agree on its sign, and span 1.25 eV (16% of ωB97M-V's).", "of_which_eV": {"spin–orbit": 0.0}}, "adiabatic_ionisation_energy": {"eV": {"ωB97M-V": 7.48, "PBE0-D3(BJ)": 7.87, "r²SCAN-D4": 8.16, "B2GP-PLYP-D3(BJ)": 9.14}, "agreement": "They agree on its sign, and span 1.66 eV (22% of ωB97M-V's).", "of_which_eV": {"zero-point": -0.06, "spin–orbit": 0.0}}, "the_ion's_relaxation_from_the_neutral's_structure_in_ωB97M-V_eV": -0.41, "the_orbital_that_is_emptied_in_ωB97M-V": {"percent_on": {"Mn 3d": 39, "C 2p": 29, "O 2p": 20, "beyond the free atoms' filled and partly filled shells": 6}, "rms_radius_Å": 2.1, "without_that_electron_it_is_a": "doublet"}}, "attachment": {"vertical_electron_affinity": {"eV": {"ωB97M-V": 0.53, "PBE0-D3(BJ)": 0.86, "r²SCAN-D4": 1.01, "B2GP-PLYP-D3(BJ)": -1.42}, "agreement": "They disagree on its sign, and span 2.43 eV (458% of ωB97M-V's).", "of_which_eV": {"spin–orbit": 0.0}}, "adiabatic_electron_affinity": {"eV": {"ωB97M-V": 1.46, "PBE0-D3(BJ)": 1.84, "r²SCAN-D4": 2.14, "B2GP-PLYP-D3(BJ)": 0.62}, "agreement": "They agree on its sign, and span 1.52 eV (104% of ωB97M-V's).", "of_which_eV": {"zero-point": 0.1, "spin–orbit": 0.0}}, "anion's_vertical_detachment_energy": {"eV": {"ωB97M-V": 2.14, "PBE0-D3(BJ)": 2.35, "r²SCAN-D4": 2.47, "B2GP-PLYP-D3(BJ)": 1.4}, "agreement": "They agree on its sign, and span 1.07 eV (50% of ωB97M-V's).", "of_which_eV": {"spin–orbit": 0.0}}, "the_ion's_relaxation_from_the_neutral's_structure_in_ωB97M-V_eV": -0.83, "the_extra_electron's_orbital_in_the_relaxed_anion_in_ωB97M-V": {"percent_on": {"Mn 3d": 45, "C 2p": 27, "O 2p": 13, "C 2s": 9, "beyond the free atoms' filled and partly filled shells": 6}, "rms_radius_Å": 2.3, "without_that_electron_it_is_a": "singlet"}}, "breaking": {"a_threshold_is": "The least energy that an electron has to bring, for two parts at rest in their lowest forms. An ion can appear later than that, since no barrier or rate of breaking is calculated, and attachment happens only at the molecule's resonances, which aren't calculated either. A negative threshold means that the step gives out energy. To break a bond into neutrals or an ion pair, an electron usually has to excite the molecule first, which can take several eV more than the energy given. Only the breaks that are listed were calculated, and another, such as one within a ligand or the loss of H2 or HX, may need less.", "breaks": [{"parts": [{"species": "Mn(CO)5", "name": "pentacarbonylmanganese", "spins": {"Mn(CO)5": "doublet", "Mn(CO)5⁺": "singlet", "Mn(CO)5⁻": "singlet"}, "in_ωB97M-V_eV": {"adiabatic ionisation energy": 7.08, "adiabatic electron affinity": 2.24}}], "thresholds": [{"bond dissociation energy at 0 K": "Mn2(CO)10 → Mn(CO)5 + Mn(CO)5", "eV": {"ωB97M-V": 1.62, "PBE0-D3(BJ)": 1.62, "r²SCAN-D4": 1.65, "B2GP-PLYP-D3(BJ)": 2.05}, "agreement": "They agree on its sign, and span 0.43 eV (27% of ωB97M-V's).", "of_which_eV": {"zero-point": -0.11, "spin–orbit": 0.0}}, {"dissociative ionisation": "e⁻ + Mn2(CO)10 → Mn(CO)5⁺ + Mn(CO)5 + 2 e⁻", "eV": {"ωB97M-V": 8.7, "PBE0-D3(BJ)": 9.2, "r²SCAN-D4": 9.56, "B2GP-PLYP-D3(BJ)": 10.54}, "agreement": "They agree on its sign, and span 1.84 eV (21% of ωB97M-V's).", "of_which_eV": {"zero-point": -0.11, "spin–orbit": 0.0}, "dissociation_energy_of_Mn2(CO)10⁺_into_these_in_ωB97M-V_eV": 1.23}, {"dissociative attachment": "e⁻ + Mn2(CO)10 → Mn(CO)5⁻ + Mn(CO)5", "eV": {"ωB97M-V": -0.61, "PBE0-D3(BJ)": -0.89, "r²SCAN-D4": -1.11, "B2GP-PLYP-D3(BJ)": -1.61}, "agreement": "They agree on its sign, and span 1.00 eV (164% of ωB97M-V's).", "of_which_eV": {"zero-point": -0.11, "spin–orbit": 0.0}, "dissociation_energy_of_Mn2(CO)10⁻_into_these_in_ωB97M-V_eV": 0.85}, {"ion pair": "e⁻ + Mn2(CO)10 → Mn(CO)5⁺ + Mn(CO)5⁻ + e⁻", "eV": {"ωB97M-V": 6.47, "PBE0-D3(BJ)": 6.69, "r²SCAN-D4": 6.81, "B2GP-PLYP-D3(BJ)": 6.87}, "agreement": "They agree on its sign, and span 0.40 eV (6% of ωB97M-V's).", "of_which_eV": {"zero-point": -0.11, "spin–orbit": 0.0}}]}]}, "structures": [{"species": "Mn2(CO)10", "spin": "singlet", "in_ωB97X-D3(BJ)": {"parts": [{"part": "Mn", "count": 1, "Hirshfeld_charge_e": -0.07}, {"part": "Mn", "count": 1, "distances_Å": {"Mn–Mn": 2.831}, "Hirshfeld_charge_e": -0.07}, {"part": "CO", "count": 8, "distances_Å": {"Mn–C": [1.853, 3.276]}, "Hirshfeld_charge_e": 0.02}, {"part": "CO", "count": 2, "distances_Å": {"Mn–C": [1.806, 4.637]}, "Hirshfeld_charge_e": 0.0}], "zero_point_energy_eV": 2.431, "atoms_Å": "Mn 0.000 0.000 0.000; C -1.100 1.292 0.746; O -1.795 2.074 1.200; C 1.296 -1.128 -0.694; O 2.079 -1.837 -1.125; C -1.358 -1.138 -0.349; O -2.218 -1.858 -0.570; C 3.038 0.297 1.185; O 3.611 -0.606 1.583; C 0.319 -0.691 1.690; O 0.499 -1.129 2.728; Mn 2.132 1.781 0.544; C 1.344 2.006 2.206; O 0.873 2.156 3.234; C 2.723 1.391 -1.169; O 3.102 1.164 -2.221; C 3.490 2.921 0.891; O 4.349 3.642 1.112; C -0.122 0.855 -1.640; O -0.211 1.369 -2.654; C 1.028 3.100 -0.146; O 0.361 3.925 -0.567"}}, {"species": "Mn2(CO)10⁺", "spin": "doublet", "⟨S²⟩_in_ωB97M-V": 0.78, "starts_relaxed": {"by the learned potential": 14, "by DFT": 3}, "in_ωB97X-D3(BJ)": {"parts": [{"part": "Mn", "count": 1, "Hirshfeld_charge_e": -0.02, "Hirshfeld_spin": 0.34}, {"part": "Mn", "count": 1, "distances_Å": {"Mn–Mn": 2.842}, "Hirshfeld_charge_e": -0.02, "Hirshfeld_spin": 0.34}, {"part": "CO", "count": 1, "distances_Å": {"Mn–C": [1.907, 3.659]}, "Hirshfeld_charge_e": 0.13, "Hirshfeld_spin": 0.05}, {"part": "CO", "count": 1, "distances_Å": {"Mn–C": [1.872, 3.057]}, "Hirshfeld_charge_e": 0.08, "Hirshfeld_spin": 0.04}, {"part": "CO", "count": 2, "distances_Å": {"Mn–C": [1.856, 4.664]}, "Hirshfeld_charge_e": 0.11, "Hirshfeld_spin": 0.0}, {"part": "CO", "count": 1, "distances_Å": {"Mn–C": [1.892, 3.431]}, "Hirshfeld_charge_e": 0.11, "Hirshfeld_spin": 0.03}, {"part": "CO", "count": 1, "distances_Å": {"Mn–C": [1.903, 3.594]}, "Hirshfeld_charge_e": 0.12, "Hirshfeld_spin": 0.04}, {"part": "CO", "count": 1, "distances_Å": {"Mn–C": [1.867, 2.957]}, "Hirshfeld_charge_e": 0.07, "Hirshfeld_spin": 0.04}, {"part": "CO", "count": 1, "distances_Å": {"Mn–C": [1.912, 3.725]}, "Hirshfeld_charge_e": 0.13, "Hirshfeld_spin": 0.06}, {"part": "CO", "count": 1, "distances_Å": {"Mn–C": [1.876, 3.146]}, "Hirshfeld_charge_e": 0.09, "Hirshfeld_spin": 0.03}, {"part": "CO", "count": 1, "distances_Å": {"Mn–C": [1.886, 3.34]}, "Hirshfeld_charge_e": 0.1, "Hirshfeld_spin": 0.03}], "zero_point_energy_eV": 2.369, "atoms_Å": "Mn 0.000 0.000 0.000; C -1.327 1.161 0.727; O -2.123 1.850 1.138; C 1.365 -1.047 -0.737; O 2.151 -1.712 -1.216; C -1.275 -1.237 -0.541; O -2.054 -1.990 -0.867; C 3.292 0.293 0.923; O 3.914 -0.536 1.376; C 0.236 -0.887 1.667; O 0.381 -1.437 2.644; Mn 2.255 1.714 0.226; C 1.378 1.830 1.870; O 0.898 1.956 2.892; C 3.053 1.518 -1.501; O 3.525 1.407 -2.521; C 3.526 2.947 0.783; O 4.302 3.699 1.120; C -0.130 0.883 -1.650; O -0.221 1.371 -2.669; C 1.152 3.109 -0.403; O 0.496 3.968 -0.740"}}, {"species": "Mn2(CO)10⁻", "spin": "doublet", "⟨S²⟩_in_ωB97M-V": 0.79, "starts_relaxed": {"by the learned potential": 15, "by DFT": 3}, "in_ωB97X-D3(BJ)": {"parts": [{"part": "Mn", "count": 1, "Hirshfeld_charge_e": -0.1, "Hirshfeld_spin": 0.39}, {"part": "Mn", "count": 1, "distances_Å": {"Mn–Mn": 3.411}, "Hirshfeld_charge_e": -0.1, "Hirshfeld_spin": 0.39}, {"part": "CO", "count": 8, "distances_Å": {"Mn–C": [1.836, 3.616]}, "Hirshfeld_charge_e": -0.07, "Hirshfeld_spin": 0.03}, {"part": "CO", "count": 2, "distances_Å": {"Mn–C": [1.79, 5.202]}, "Hirshfeld_charge_e": -0.13, "Hirshfeld_spin": 0.0}], "zero_point_energy_eV": 2.331, "atoms_Å": "Mn 0.000 0.000 0.000; C -0.721 0.278 1.665; O -1.152 0.449 2.718; C -0.565 -1.744 0.094; O -0.897 -2.843 0.159; C 0.032 1.820 -0.242; O 0.075 2.960 -0.387; C 1.708 -0.242 0.477; O 2.811 -0.399 0.785; C 0.182 -0.202 -1.816; O 0.319 -0.332 -2.950; Mn -3.256 0.462 -0.905; C -2.878 -1.007 -1.941; O -2.662 -1.926 -2.597; C -2.462 1.515 -2.182; O -1.985 2.180 -2.990; C -3.520 -0.665 0.520; O -3.709 -1.369 1.410; C -4.966 0.702 -1.380; O -6.069 0.857 -1.686; C -3.097 1.855 0.279; O -3.020 2.734 1.017"}}], "notes_on_the_results": {"doubts": ["ωB97M-V lies 0.50 eV outside the other functionals' range for e⁻ + Mn2(CO)10 → Mn(CO)5⁺ + Mn(CO)5 + 2 e⁻ (and over 0.3 eV for the adiabatic ionisation energy), so the main value is unsure. In smaller compounds of transition metals where it did so, CCSD(T) usually lay towards the others.", "The double hybrid lies 1.95 eV outside the other functionals' range for the vertical electron affinity (and over 0.6 eV for the anion's vertical detachment energy, the vertical ionisation energy, the adiabatic electron affinity, the adiabatic ionisation energy and 1 threshold). Either side may be wrong, as where one determinant describes a species badly.", "In the reference determinant of B2GP-PLYP-D3(BJ), Mn2(CO)10⁻ is a mixture of spins (⟨S²⟩ is 1.71, against 0.75 for a pure doublet), which makes B2GP-PLYP-D3(BJ) less sure.", "In the reference determinant of B2GP-PLYP-D3(BJ), Mn2(CO)10⁻ at the neutral's structure is a mixture of spins (⟨S²⟩ is 2.18, against 0.75 for a pure doublet), which makes B2GP-PLYP-D3(BJ) less sure."]}, "run_times": ["ωB97X-D3(BJ) relaxations of a neutral species, with its vibrations, and its single points in four functionals and with spin–orbit coupling, and its ions at that structure, its Hartree–Fock orbitals and its dipole in small fields, in PySCF (22 atoms): 4,109 s on 32 vCPUs (AMD EPYC).", "search over the ions' shapes, conformers and spins, with the learned potential OrbMol-v2, 2 runs (11 to 22 atoms): 71 to 89 s each on 4 vCPUs (AMD EPYC).", "ωB97X-D3(BJ) relaxations of a cation, with its vibrations, and its single points in four functionals and with spin–orbit coupling, in PySCF (22 atoms): 7,976 s on 32 vCPUs (AMD EPYC).", "ωB97X-D3(BJ) relaxations of an anion, with its vibrations, and its single points in four functionals and with spin–orbit coupling, in PySCF (22 atoms): 11,371 s on 32 vCPUs (AMD EPYC).", "ωB97X-D3(BJ) relaxations of a neutral species, with its vibrations, and its single points in four functionals and with spin–orbit coupling, and its ions at that structure, its Hartree–Fock orbitals and its dipole in small fields, in PySCF (11 atoms): 3,378 s on 8 vCPUs (AMD EPYC).", "ωB97X-D3(BJ) relaxations of a cation, with its vibrations, and its single points in four functionals and with spin–orbit coupling, in PySCF (11 atoms): 2,099 s on 8 vCPUs (AMD EPYC).", "ωB97X-D3(BJ) relaxations of an anion, with its vibrations, and its single points in four functionals and with spin–orbit coupling, in PySCF (11 atoms): 3,383 s on 8 vCPUs (AMD EPYC)."]}